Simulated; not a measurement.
{"material": "amorphous Zr₀.₉Zn₀.₁O₁.₃₈N₀.₃₅ on Si", "family": "amorphous insulators on silicon, germanium and other cubic channels", "design": {"channel": "Si", "host": "Zr", "guest": "Zn", "share": 0.1, "nitrogen": 0.2}, "what": "one periodic stack of amorphous Zr₀.₉Zn₀.₁O₁.₃₈N₀.₃₅ and Si(001), with two interfaces", "formula": "Zn4Zr38N18O69Si88", "method": "A stack is periodic, with two abrupt interfaces on Si(001), and has no native oxide, interlayer, hydrogen or fixed charge. The insulator has just enough extra anions to take the electrons of the faces' cut bonds. The insulator was melted and quenched between the faces by the learned potential PET-MAD, with every mass set to 25 u, under restraints that keep the channel whole, its back bonds free of anions, the anions apart and the film unpolarised. Then r²SCAN relaxed it for up to about eight steps at one k-point, with the channel's inner planes held, and lined up the two sides by the potentials at their atoms. The insulator's edges are medians over 6 cells of the glass alone, which PET-MAD quenched and r²SCAN relaxed. They are from PBE0 with 1/ε∞ of exact exchange, in one snapshot of PET-MAD's zero-point and 300 K vibrations. The channel's edges are HSE06's at r²SCAN's lattice, with the valence edge raised as spin–orbit coupling raises r²SCAN's. The code is our DFT code, but for the channel's lattice and spin–orbit shift and the glass's ε∞, which are VASP's.", "check_against_measurements": {"summary": "This method failed its check, against internal photoemission from one group on 12 channels and photoemission from seven groups on silicon. Between channels, a change in the insulator's conduction edge over the channel's valence edge was 0.68 eV off (root mean square), where 0.5 was allowed and predicting no change gives 0.70. A change of insulator was 0.69 eV off for electrons, against 0.64, and 0.87 for holes, against 0.92. Without silica, both were about twice as far off as predicting no change. Against internal photoemission, the conduction edges of insulators other than silica lay 0.5 eV too low on silicon, on average, and 0.5 eV too high on germanium. Barriers for holes were 0.7 eV too high on average, and Al₂O₃'s and HfO₂'s on silicon 0.9 to 2.3 eV too high. Nine of the alloy channels weren't compared, SiGe among them. The channel's gap, which the barrier for electrons subtracts, is unchecked, as are the density, the permittivity and the bonds.", "properties": {}}, "caveats": ["The potential feels no long-range field, and it sets where the ions near the interface end up, and so the interface's dipole. Melting eight pairs again in r²SCAN moved their mean barriers by up to 0.7 eV, and the standard errors leave that out.", "A stack has a gap if r²SCAN gives it over 0.3 eV at its one k-point. The others are averaged in, and the mean is unsound if they are the majority.", "By our own rule, a cell is partly crystallised if its cations' strongest Bragg peak is over half a perfect crystal's. Glassy ones have 0.15 to 0.4 of it, and some lie between.", "The hybrid's gaps of these glasses can miss those of real films by about 2 eV either way. Silica's is 9.9 eV against a measured 8.9 (Afanas'ev and Stesmans, 2000)."], "why_null": "On silicon, melts by this potential put the conduction edges of Al₂O₃, AlN and ZrO₂ 0.9 to 1.7 eV below those from internal photoemission, so such melts' barriers are left null where the cations are mostly Al or mostly Zr.", "against_photoemission": "This very pair wasn't compared. In the check's ZrO₂ on Si, the insulator's conduction edge over the channel's valence edge is 0.57 eV below the median of 3 series of measurements (whose values span 1.0 eV), and the barrier for holes is 0.30 eV above the median of 3 series of measurements (whose values span 0.6 eV). Nitrogen moves the valence edge, and this design may miss by another amount.", "this_stack": {"electron_barrier_ev": null, "hole_barrier_ev": null, "r2scan_gap_at_one_k_point_ev": 1.134}, "mean_of_all_stacks": {"electron_barrier_ev": null, "hole_barrier_ev": null, "percent_with_a_gap": 100.0}, "partly_crystallised": false, "strongest_bragg_peak_of_the_cations": 0.365, "mean_atom_of_the_channel_faces": {"bonds_to_insulator_anions": 2.0, "bonds_to_insulator_cations": 0.062, "bonds_along_the_face": 0.0, "share_with_under_four_bonds": 0.0}, "largest_force_left_ev_angstrom": 0.132, "quench_ps": 13.8, "structure_from_learned_potential": {"lattice_angstrom": [[10.88, 0.0, 0.0], [0.0, 10.88, 0.0], [0.0, 0.0, 30.288]], "sites_fractional": [["Si", 0.0119, 0.0064, 0.4392], ["Si", 0.2187, 0.2133, 0.4444], ["Si", 0.0086, 0.5281, 0.4498], ["Si", 0.2227, 0.7359, 0.4645], ["Si", 0.5103, 0.0198, 0.4458], ["Si", 0.7145, 0.2326, 0.451], ["Si", 0.5128, 0.514, 0.4516], ["Si", 0.7045, 0.7347, 0.4526], ["Si", 0.1192, 0.3788, 0.4066], ["Si", 0.367, 0.1204, 0.4006], ["Si", 0.1377, 0.8671, 0.4047], ["Si", 0.3674, 0.6312, 0.4115], ["Si", 0.6224, 0.3808, 0.4045], ["Si", 0.8669, 0.1299, 0.405], ["Si", 0.6101, 0.8688, 0.4032], ["Si", 0.8659, 0.6372, 0.4076], ["Si", 0.9976, 0.2514, 0.3602], ["Si", 0.2487, 0.9931, 0.3571], ["Si", 0.9991, 0.7517, 0.3607], ["Si", 0.2517, 0.5012, 0.3624], ["Si", 0.4984, 0.2526, 0.3594], ["Si", 0.7464, 0.9966, 0.3603], ["Si", 0.4885, 0.7434, 0.3598], ["Si", 0.7519, 0.5032, 0.3605], ["Si", 0.125, 0.125, 0.3143], ["Si", 0.375, 0.375, 0.3143], ["Si", 0.125, 0.625, 0.3143], ["Si", 0.375, 0.875, 0.3143], ["Si", 0.625, 0.125, 0.3143], ["Si", 0.875, 0.375, 0.3143], ["Si", 0.625, 0.625, 0.3143], ["Si", 0.875, 0.875, 0.3143], ["Si", 0.0, 0.0, 0.2694], ["Si", 0.25, 0.25, 0.2694], ["Si", 0.0, 0.5, 0.2694], ["Si", 0.25, 0.75, 0.2694], ["Si", 0.5, 0.0, 0.2694], ["Si", 0.75, 0.25, 0.2694], ["Si", 0.5, 0.5, 0.2694], ["Si", 0.75, 0.75, 0.2694], ["Si", 0.125, 0.375, 0.2245], ["Si", 0.375, 0.125, 0.2245], ["Si", 0.125, 0.875, 0.2245], ["Si", 0.375, 0.625, 0.2245], ["Si", 0.625, 0.375, 0.2245], ["Si", 0.875, 0.125, 0.2245], ["Si", 0.625, 0.875, 0.2245], ["Si", 0.875, 0.625, 0.2245], ["Si", 0.0, 0.25, 0.1796], ["Si", 0.25, 0.0, 0.1796], ["Si", 0.0, 0.75, 0.1796], ["Si", 0.25, 0.5, 0.1796], ["Si", 0.5, 0.25, 0.1796], ["Si", 0.75, 0.0, 0.1796], ["Si", 0.5, 0.75, 0.1796], ["Si", 0.75, 0.5, 0.1796], ["Si", 0.125, 0.125, 0.1347], ["Si", 0.375, 0.375, 0.1347], ["Si", 0.125, 0.625, 0.1347], ["Si", 0.375, 0.875, 0.1347], ["Si", 0.625, 0.125, 0.1347], ["Si", 0.875, 0.375, 0.1347], ["Si", 0.625, 0.625, 0.1347], ["Si", 0.875, 0.875, 0.1347], ["Si", 0.9982, 0.002, 0.0882], ["Si", 0.2526, 0.2496, 0.0891], ["Si", 0.9987, 0.4995, 0.088], ["Si", 0.2497, 0.755, 0.0892], ["Si", 0.4978, 0.9995, 0.0892], ["Si", 0.7522, 0.2535, 0.0887], ["Si", 0.5019, 0.498, 0.0896], ["Si", 0.7535, 0.7521, 0.0887], ["Si", 0.1255, 0.3712, 0.0436], ["Si", 0.3765, 0.1255, 0.0431], ["Si", 0.1307, 0.8853, 0.0425], ["Si", 0.3832, 0.6321, 0.0463], ["Si", 0.6291, 0.3787, 0.0429], ["Si", 0.8805, 0.1351, 0.0426], ["Si", 0.6309, 0.8823, 0.0446], ["Si", 0.8767, 0.6281, 0.0414], ["Si", 0.0231, 0.2359, 0.9931], ["Si", 0.2298, 0.0326, 0.9945], ["Si", 0.0296, 0.7356, 0.0001], ["Si", 0.239, 0.5208, 0.0061], ["Si", 0.5203, 0.2344, 0.9996], ["Si", 0.7316, 0.0327, 0.0001], ["Si", 0.5275, 0.7376, 0.0009], ["Si", 0.7293, 0.5257, 0.9959], ["Zr", 0.3877, 0.3308, 0.6365], ["O", 0.4138, 0.5452, 0.6394], ["Zn", 0.3805, 0.1834, 0.7214], ["N", 0.6209, 0.1889, 0.7983], ["O", 0.9363, 0.0774, 0.5361], ["Zr", 0.3694, 0.109, 0.544], ["O", 0.1918, 0.0647, 0.5584], ["Zr", 0.8925, 0.6367, 0.8253], ["N", 0.9885, 0.0989, 0.6597], ["O", 0.5528, 0.0097, 0.8846], ["O", 0.9825, 0.3226, 0.8475], ["Zr", 0.8692, 0.8852, 0.5318], ["N", 0.2528, 0.9376, 0.7179], ["O", 0.9633, 0.9829, 0.7364], ["N", 0.2324, 0.6054, 0.7085], ["Zr", 0.7679, 0.3028, 0.8117], ["O", 0.7433, 0.205, 0.5968], ["N", 0.2671, 0.7979, 0.5154], ["O", 0.1103, 0.6843, 0.5917], ["O", 0.7982, 0.4805, 0.8412], ["O", 0.3545, 0.142, 0.7815], ["N", 0.2233, 0.8808, 0.632], ["Zr", 0.3766, 0.9711, 0.6581], ["O", 0.9671, 0.3073, 0.9501], ["Zr", 0.3565, 0.3637, 0.9069], ["O", 0.5108, 0.7632, 0.8594], ["O", 0.837, 0.3398, 0.6684], ["N", 0.5422, 0.7209, 0.5749], ["Zr", 0.6601, 0.8579, 0.8336], ["O", 0.4449, 0.3456, 0.7067], ["Zr", 0.7079, 0.6395, 0.5492], ["Zr", 0.9182, 0.1842, 0.7134], ["Zr", 0.6624, 0.3421, 0.6902], ["O", 0.1086, 0.0626, 0.8044], ["O", 0.4451, 0.9917, 0.59], ["O", 0.3305, 0.1615, 0.6564], ["Zr", 0.3748, 0.6652, 0.8303], ["O", 0.2025, 0.402, 0.6362], ["O", 0.8961, 0.6169, 0.7491], ["Zr", 0.081, 0.1977, 0.5325], ["O", 0.0301, 0.3438, 0.7124], ["O", 0.7304, 0.1646, 0.7086], ["O", 0.4806, 0.2856, 0.8698], ["O", 0.4847, 0.0102, 0.5009], ["Zr", 0.0721, 0.5176, 0.7345], ["Zr", 0.8848, 0.4008, 0.9015], ["O", 0.6701, 0.4707, 0.5605], ["N", 0.707, 0.8084, 0.5032], ["O", 0.7063, 0.4095, 0.7572], ["O", 0.7048, 0.2597, 0.5033], ["O", 0.0165, 0.549, 0.8881], ["O", 0.2809, 0.2142, 0.4942], ["O", 0.955, 0.5002, 0.592], ["O", 0.0003, 0.2487, 0.5889], ["N", 0.4258, 0.2697, 0.5692], ["Zr", 0.1401, 0.4059, 0.8323], ["O", 0.0974, 0.1228, 0.4626], ["O", 0.2765, 0.4925, 0.9536], ["O", 0.0253, 0.985, 0.88], ["N", 0.1154, 0.6242, 0.4752], ["Zr", 0.6963, 0.1033, 0.9114], ["N", 0.2859, 0.9833, 0.9448], ["O", 0.0098, 0.7709, 0.9476], ["Zn", 0.3306, 0.3987, 0.5339], ["O", 0.0537, 0.552, 0.8029], ["Zr", 0.4719, 0.1326, 0.8338], ["Zr", 0.0823, 0.9422, 0.6787], ["O", 0.6198, 0.1187, 0.4438], ["O", 0.136, 0.6272, 0.9875], ["O", 0.3149, 0.0148, 0.8579], ["Zr", 0.8558, 0.7992, 0.7368], ["O", 0.956, 0.7978, 0.6779], ["O", 0.5736, 0.3306, 0.633], ["O", 0.6286, 0.5277, 0.6861], ["O", 0.8118, 0.7492, 0.875], ["N", 0.7962, 0.9805, 0.9513], ["N", 0.7393, 0.9547, 0.5768], ["O", 0.4751, 0.7996, 0.9565], ["N", 0.2844, 0.7869, 0.7941], ["O", 0.6245, 0.6097, 0.4711], ["O", 0.6923, 0.7446, 0.7101], ["N", 0.2797, 0.5123, 0.8662], ["O", 0.2189, 0.2628, 0.883], ["Zr", 0.9388, 0.003, 0.8081], ["O", 0.275, 0.5516, 0.5644], ["Zr", 0.5835, 0.8997, 0.5514], ["Zr", 0.8772, 0.0906, 0.6003], ["O", 0.7471, 0.6642, 0.618], ["Zr", 0.6291, 0.0541, 0.7518], ["Zr", 0.228, 0.5847, 0.6362], ["O", 0.2715, 0.7534, 0.8897], ["Zr", 0.5655, 0.6651, 0.6453], ["N", 0.4627, 0.611, 0.768], ["Zn", 0.3815, 0.6877, 0.5471], ["Zr", 0.3374, 0.7465, 0.7302], ["Zr", 0.1624, 0.8696, 0.571], ["Zr", 0.2576, 0.9776, 0.7869], ["O", 0.7898, 0.9879, 0.8592], ["O", 0.9512, 0.8142, 0.801], ["O", 0.9455, 0.4703, 0.4943], ["O", 0.4551, 0.4502, 0.4942], ["Zr", 0.0014, 0.3762, 0.6388], ["O", 0.7575, 0.9348, 0.7747], ["O", 0.5263, 0.9537, 0.7989], ["O", 0.9821, 0.8894, 0.5919], ["N", 0.629, 0.1388, 0.9759], ["O", 0.6232, 0.6293, 0.986], ["O", 0.0291, 0.5614, 0.6654], ["Zr", 0.0744, 0.5444, 0.5388], ["Zn", 0.3592, 0.4756, 0.7401], ["Zr", 0.933, 0.6858, 0.6205], ["O", 0.145, 0.3727, 0.5332], ["O", 0.9598, 0.9088, 0.4751], ["Zr", 0.402, 0.8875, 0.9055], ["O", 0.44, 0.3028, 0.9615], ["N", 0.1228, 0.1314, 0.971], ["Zr", 0.1744, 0.6154, 0.9134], ["O", 0.7623, 0.2574, 0.8817], ["O", 0.2119, 0.4054, 0.7712], ["O", 0.7803, 0.4813, 0.9485], ["O", 0.4545, 0.7932, 0.6744], ["O", 0.8936, 0.698, 0.5493], ["Zr", 0.1725, 0.0831, 0.9019], ["Zr", 0.8973, 0.8786, 0.9097], ["Zr", 0.6266, 0.3005, 0.5626], ["O", 0.7206, 0.7057, 0.7982], ["O", 0.8805, 0.1782, 0.7826], ["O", 0.4996, 0.044, 0.7054], ["Zr", 0.6472, 0.5926, 0.7501]]}, "structure_after_r2scan": {"lattice_angstrom": [[10.88, 0.0, 0.0], [0.0, 10.88, 0.0], [0.0, 0.0, 30.288]], "sites_fractional": [["Si", 0.0119, 0.0074, 0.439], ["Si", 0.221, 0.2133, 0.4441], ["Si", 0.0064, 0.5267, 0.45], ["Si", 0.2223, 0.732, 0.464], ["Si", 0.5112, 0.0157, 0.4448], ["Si", 0.7142, 0.2298, 0.4514], ["Si", 0.5074, 0.5223, 0.4523], ["Si", 0.7089, 0.7325, 0.4513], ["Si", 0.1189, 0.3781, 0.4075], ["Si", 0.3665, 0.1175, 0.4005], ["Si", 0.136, 0.8664, 0.4052], ["Si", 0.3655, 0.6338, 0.4103], ["Si", 0.616, 0.3785, 0.4074], ["Si", 0.8667, 0.1303, 0.405], ["Si", 0.6121, 0.8665, 0.4028], ["Si", 0.8667, 0.6347, 0.4066], ["Si", 0.9984, 0.251, 0.3601], ["Si", 0.2472, 0.9911, 0.3569], ["Si", 0.9988, 0.7509, 0.3602], ["Si", 0.2504, 0.5002, 0.362], ["Si", 0.4979, 0.2513, 0.3597], ["Si", 0.7466, 0.9972, 0.3601], ["Si", 0.4891, 0.7437, 0.3589], ["Si", 0.7477, 0.5003, 0.3612], ["Si", 0.125, 0.125, 0.3143], ["Si", 0.375, 0.375, 0.3143], ["Si", 0.125, 0.625, 0.3143], ["Si", 0.375, 0.875, 0.3143], ["Si", 0.625, 0.125, 0.3143], ["Si", 0.875, 0.375, 0.3143], ["Si", 0.625, 0.625, 0.3143], ["Si", 0.875, 0.875, 0.3143], ["Si", 0.0, 0.0, 0.2694], ["Si", 0.25, 0.25, 0.2694], ["Si", 0.0, 0.5, 0.2694], ["Si", 0.25, 0.75, 0.2694], ["Si", 0.5, 0.0, 0.2694], ["Si", 0.75, 0.25, 0.2694], ["Si", 0.5, 0.5, 0.2694], ["Si", 0.75, 0.75, 0.2694], ["Si", 0.125, 0.375, 0.2245], ["Si", 0.375, 0.125, 0.2245], ["Si", 0.125, 0.875, 0.2245], ["Si", 0.375, 0.625, 0.2245], ["Si", 0.625, 0.375, 0.2245], ["Si", 0.875, 0.125, 0.2245], ["Si", 0.625, 0.875, 0.2245], ["Si", 0.875, 0.625, 0.2245], ["Si", 0.0, 0.25, 0.1796], ["Si", 0.25, 0.0, 0.1796], ["Si", 0.0, 0.75, 0.1796], ["Si", 0.25, 0.5, 0.1796], ["Si", 0.5, 0.25, 0.1796], ["Si", 0.75, 0.0, 0.1796], ["Si", 0.5, 0.75, 0.1796], ["Si", 0.75, 0.5, 0.1796], ["Si", 0.125, 0.125, 0.1347], ["Si", 0.375, 0.375, 0.1347], ["Si", 0.125, 0.625, 0.1347], ["Si", 0.375, 0.875, 0.1347], ["Si", 0.625, 0.125, 0.1347], ["Si", 0.875, 0.375, 0.1347], ["Si", 0.625, 0.625, 0.1347], ["Si", 0.875, 0.875, 0.1347], ["Si", 0.0004, 0.9986, 0.0885], ["Si", 0.2549, 0.2472, 0.0897], ["Si", 0.0001, 0.4975, 0.0886], ["Si", 0.252, 0.7529, 0.089], ["Si", 0.4988, 0.9968, 0.0895], ["Si", 0.7549, 0.2515, 0.089], ["Si", 0.5035, 0.4966, 0.0898], ["Si", 0.7552, 0.7498, 0.0885], ["Si", 0.1281, 0.3689, 0.0448], ["Si", 0.3752, 0.1202, 0.0433], ["Si", 0.1336, 0.8832, 0.0419], ["Si", 0.3826, 0.6264, 0.0457], ["Si", 0.633, 0.3788, 0.0435], ["Si", 0.8816, 0.1289, 0.043], ["Si", 0.6308, 0.8792, 0.0445], ["Si", 0.8784, 0.6227, 0.0412], ["Si", 0.0249, 0.234, 0.9958], ["Si", 0.2279, 0.0329, 0.9923], ["Si", 0.0322, 0.7307, 0.0016], ["Si", 0.2394, 0.5145, 0.0045], ["Si", 0.5219, 0.2325, 0.0035], ["Si", 0.7292, 0.0317, 0.0001], ["Si", 0.5274, 0.7324, 0.0019], ["Si", 0.7317, 0.5228, 0.9942], ["Zr", 0.394, 0.32, 0.6363], ["O", 0.4156, 0.5323, 0.6383], ["Zn", 0.3837, 0.1753, 0.7235], ["N", 0.6034, 0.1879, 0.8009], ["O", 0.933, 0.0769, 0.5359], ["Zr", 0.3728, 0.1012, 0.5424], ["O", 0.1966, 0.0558, 0.5555], ["Zr", 0.9095, 0.625, 0.8278], ["N", 0.986, 0.0936, 0.6623], ["O", 0.5423, 0.0049, 0.8888], ["O", 0.0485, 0.3026, 0.8709], ["Zr", 0.8747, 0.8795, 0.5321], ["N", 0.2549, 0.929, 0.7183], ["O", 0.9698, 0.9798, 0.7399], ["N", 0.2408, 0.596, 0.7085], ["Zr", 0.7511, 0.2959, 0.8132], ["O", 0.7519, 0.1979, 0.5989], ["N", 0.2698, 0.7843, 0.5162], ["O", 0.1118, 0.6803, 0.5954], ["O", 0.8187, 0.465, 0.8409], ["O", 0.3517, 0.1276, 0.7826], ["N", 0.2277, 0.8837, 0.6325], ["Zr", 0.3852, 0.9643, 0.6576], ["O", 0.9598, 0.3179, 0.9585], ["Zr", 0.3899, 0.3554, 0.9086], ["O", 0.5145, 0.7536, 0.8597], ["O", 0.8402, 0.3308, 0.6716], ["N", 0.5463, 0.7079, 0.5727], ["Zr", 0.6705, 0.8412, 0.8357], ["O", 0.4547, 0.3332, 0.7063], ["Zr", 0.7165, 0.63, 0.5484], ["Zr", 0.9172, 0.176, 0.7171], ["Zr", 0.664, 0.3366, 0.6917], ["O", 0.1077, 0.0684, 0.8087], ["O", 0.4494, 0.9847, 0.589], ["O", 0.3393, 0.1514, 0.6572], ["Zr", 0.3801, 0.6583, 0.8298], ["O", 0.2066, 0.3859, 0.6391], ["O", 0.9276, 0.6179, 0.7535], ["Zr", 0.0805, 0.1906, 0.5326], ["O", 0.0345, 0.3302, 0.715], ["O", 0.7292, 0.1615, 0.7144], ["O", 0.5293, 0.2579, 0.8844], ["O", 0.4843, 0.9984, 0.4995], ["Zr", 0.085, 0.5022, 0.7371], ["Zr", 0.8984, 0.394, 0.9035], ["O", 0.6698, 0.4631, 0.5587], ["N", 0.7154, 0.8003, 0.503], ["O", 0.7037, 0.4091, 0.7583], ["O", 0.7076, 0.2546, 0.5041], ["O", 0.0105, 0.5647, 0.8888], ["O", 0.2887, 0.2153, 0.4933], ["O", 0.9628, 0.4876, 0.5943], ["O", 0.0114, 0.2347, 0.5916], ["N", 0.4303, 0.2638, 0.5684], ["Zr", 0.1748, 0.3755, 0.8309], ["O", 0.1002, 0.1227, 0.4624], ["O", 0.2763, 0.4771, 0.9523], ["O", 0.0192, 0.9869, 0.8816], ["N", 0.1153, 0.6199, 0.4749], ["Zr", 0.685, 0.1112, 0.9113], ["N", 0.2792, 0.9842, 0.9417], ["O", 0.9979, 0.7787, 0.952], ["Zn", 0.3266, 0.3872, 0.5325], ["O", 0.0619, 0.5108, 0.8064], ["Zr", 0.4589, 0.1233, 0.84], ["Zr", 0.0869, 0.9374, 0.6785], ["O", 0.6226, 0.1128, 0.4456], ["O", 0.1386, 0.6237, 0.9847], ["O", 0.3096, 0.9934, 0.8561], ["Zr", 0.8701, 0.795, 0.7407], ["O", 0.9656, 0.7912, 0.6789], ["O", 0.5801, 0.3258, 0.633], ["O", 0.6309, 0.5236, 0.6862], ["O", 0.808, 0.7459, 0.8758], ["N", 0.7857, 0.9831, 0.95], ["N", 0.7412, 0.9449, 0.5766], ["O", 0.468, 0.794, 0.9582], ["N", 0.2857, 0.7775, 0.7934], ["O", 0.6281, 0.6083, 0.4691], ["O", 0.7125, 0.7394, 0.7128], ["N", 0.2938, 0.496, 0.8648], ["O", 0.2895, 0.2347, 0.8725], ["Zr", 0.9371, 0.0023, 0.8128], ["O", 0.2667, 0.5364, 0.5666], ["Zr", 0.5868, 0.8881, 0.5504], ["Zr", 0.8826, 0.0803, 0.6015], ["O", 0.7503, 0.6504, 0.6179], ["Zr", 0.6237, 0.0453, 0.7565], ["Zr", 0.2273, 0.5685, 0.636], ["O", 0.274, 0.7386, 0.8889], ["Zr", 0.5635, 0.652, 0.6414], ["N", 0.4678, 0.6089, 0.7673], ["Zn", 0.389, 0.6553, 0.5392], ["Zr", 0.3409, 0.7403, 0.7298], ["Zr", 0.1696, 0.8607, 0.5713], ["Zr", 0.2484, 0.9697, 0.7878], ["O", 0.7826, 0.9855, 0.8602], ["O", 0.9589, 0.8132, 0.8066], ["O", 0.9382, 0.4775, 0.4952], ["O", 0.4359, 0.4951, 0.4987], ["Zr", 0.0056, 0.3604, 0.6416], ["O", 0.7615, 0.9285, 0.7769], ["O", 0.5317, 0.95, 0.8043], ["O", 0.9908, 0.8943, 0.5905], ["N", 0.6283, 0.1407, 0.9776], ["O", 0.6251, 0.6275, 0.9851], ["O", 0.0334, 0.5466, 0.668], ["Zr", 0.0722, 0.5418, 0.5389], ["Zn", 0.3726, 0.4706, 0.7378], ["Zr", 0.9354, 0.6695, 0.6241], ["O", 0.1369, 0.3664, 0.5296], ["O", 0.9641, 0.9099, 0.4758], ["Zr", 0.3986, 0.8793, 0.9066], ["O", 0.4343, 0.3038, 0.9678], ["N", 0.1244, 0.1368, 0.9688], ["Zr", 0.1791, 0.6004, 0.9117], ["O", 0.7856, 0.2501, 0.8808], ["O", 0.232, 0.3902, 0.7673], ["O", 0.7775, 0.4777, 0.9459], ["O", 0.4619, 0.7832, 0.673], ["O", 0.9019, 0.6916, 0.5524], ["Zr", 0.1689, 0.0894, 0.8992], ["Zr", 0.8915, 0.8782, 0.9119], ["Zr", 0.6336, 0.2915, 0.5644], ["O", 0.7351, 0.6922, 0.7988], ["O", 0.8793, 0.1817, 0.7885], ["O", 0.5008, 0.0316, 0.7084], ["Zr", 0.6515, 0.5913, 0.7496]]}, "definitions": "The barrier for holes is the channel's valence edge less the insulator's, and that for electrons is the insulator's conduction edge less the channel's. By our own rule, the glass's valence edge passes over one filled level for every 20 anions, which in oxides usually puts it 0.2 to 0.7 eV under the highest, and with nitrogen can put it further. Its conduction edge passes over up to as many empty levels that are spread over fewer than ten atoms.", "run_times": ["r²SCAN and HSE06 on the channel's crystal in our DFT code (8 atoms): 26 s on 16 vCPUs (Intel Xeon).", "melt, quench and vibrations of the glass with PET-MAD, 6 runs (109 atoms): 1,376 to 2,894 s each on 4 vCPUs (AMD EPYC, Intel Xeon).", "r²SCAN relaxation of the glass in our DFT code, 6 runs (109 atoms): 301 to 935 s each on 16 vCPUs (Intel Xeon).", "levels of the glass in our DFT code, once with HSE06 and twice with dielectric-dependent PBE0, 6 runs (109 atoms): 356 to 609 s each on 16 vCPUs (AMD EPYC, Intel Xeon).", "melt and quench of the insulator on the channel with PET-MAD, 10 runs (217 atoms): 584 to 1,209 s each on 16 vCPUs (AMD EPYC, Intel Xeon).", "r²SCAN relaxation of the stack in our DFT code, 10 runs (217 atoms): 123 to 539 s each on 16 vCPUs (Intel Xeon)."]}